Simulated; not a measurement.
{"formula": "Ba4AgAl", "space_group": "P4/mmm", "property": "orbital make-up of the electronic states", "method": {"name": "r²SCAN+rVV10, with Löwdin's projections of the states", "program": "our DFT code", "known_error": "In our tests on 61 crystals, our DFT code and VASP agreed within 0.05 eV on a centre and 1 point on a share nine times in ten, but another choice of orbitals often changes a share by 10 to 60% of itself, and typically moves a centre by 0.1 eV, or by 0.3 for an early metal's d and 0.7 for a metal's p."}, "notes": ["Our DFT code projects the states on free atoms' orbitals, made orthogonal by Löwdin's method, and our own script averages over energy, so counts and shares are approximate.", "A shell's centre is the mean energy of the middle 80% of its filled states, over all its element's atoms, and its marks are the means around their 10% and 90% points. Its count includes its share of the bonds, so a formally empty shell has one too.", "Energies are from the Fermi level, and states are counted down to −12 eV, or −17 for Ba 5p and Al 3p. A shell may have gaps between its marks, so its centre is a mean and needn't be a level. Weight in a distant band can pull a mark far out, and the centre too.", "Densities of states are of both spins, and are converged to about 5%, except beside narrow peaks and in dips. Those at the Fermi level are averaged over about 0.1 eV, so beside a steep edge they take in its tail.", "The rest of the states lies in shells that aren't named, such as most elements' outer s, or in no orbital, as between the atoms. Most metals' empty p shells aren't projected on, so their neighbours' counts and shares take in part of that weight.", "The empty d shell of Ba is projected on for the shares, and not for the counts.", "The d shell of Ba is wide enough to take in part of the neighbours' states, so its weight at the Fermi level can be too high.", "These states are calculated without spin–orbit coupling, which would split Ba 5p.", "The remaining notes are on the crystal's structure and ground state.", "r²SCAN+rVV10 can give a metal moments that are too large, or that the real one lacks, and can choose the wrong order."], "structure": {"cell": {"a": 4.142, "c": 15.328}, "sites": [["Ba", "2g", 0, 0, 0.3714], ["Ba", "2h", 0.5, 0.5, 0.1248], ["Ag", "1a", 0, 0, 0], ["Al", "1d", 0.5, 0.5, 0.5]], "relaxed_in": "r²SCAN+rVV10", "starting_structure": "a calculated one from the Alexandria database"}, "values": {"filled_shells": {"Ba 5p": {"electrons_per_atom": 6.0, "centre_eV": -14.34, "lower_mark_eV": -14.7, "upper_mark_eV": -14.0}, "Ag 4d": {"electrons_per_atom": 9.9, "centre_eV": -4.78, "lower_mark_eV": -4.9, "upper_mark_eV": -4.6}, "Al 3p": {"electrons_per_atom": 2.9, "centre_eV": -1.0, "lower_mark_eV": -4.3, "upper_mark_eV": -0.3}}, "states_at_the_fermi_level_per_eV_per_atom": 0.73, "mean_states_per_eV_per_atom_in_ranges_from_the_fermi_level": {"−1.5 to 0 eV": 0.81, "−0.3 to 0 eV": 0.86, "0 to 0.3 eV": 0.79, "0 to 1.5 eV": 1.16}, "shares_at_the_fermi_level_percent": {"Ba 5d": 63, "Al 3p": 16, "Ag 4d": 1, "the rest": 20}, "states_at_the_fermi_level_per_eV_per_atom_of_its_element": {"Ba 5d": 0.69, "Ag 4d": 0.028, "Al 3p": 0.72}}, "ground_state": {"method": "r²SCAN+rVV10", "program": "our DFT code", "energy_above_hull_meV_per_atom": 35, "magnetic_order": "antiferromagnetic"}, "notes_on_the_results": {"notes": ["Within 1.5 eV of the Fermi level the density of states, per eV and atom and averaged over about 0.1 eV, is highest (1.56) at +1.10 eV. Within 1.5 eV of the Fermi level it is lowest (0.45) at the lower end of that range."]}, "run_times": {"this_property": ["Our DFT code, r²SCAN+rVV10 single point with density of states, 2 runs (12 atoms, 243 k-points, 768-point k-mesh for the density of states, spin-polarised): 94 s each on 16 vCPUs (AMD EPYC).", "Of these, the runs added for the analysis of the shells (methods run: r²SCAN+rVV10) used 25 vCPU-minutes.", "Of these, the runs added for the analysis of the Fermi level (methods run: r²SCAN+rVV10) used 25 vCPU-minutes.", "A calculation may also rest on runs that weren't added for it."]}}